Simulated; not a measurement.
{"formula": "In2Rh2O7", "space_group": "Fd-3m", "property": "magnetic ground state among collinear orders", "method": {"name": "r²SCAN", "program": "dft", "known_error": "On oxides and halides that come out as metals without a U in our tests, it told rightly whether a magnet has a net moment or is an antiferromagnet in 25 of 44, and gave moments to 32 of 38 that have no magnetic order. Its competing phases and elements may have used any of our builds. Put on one zero, their energies agreed within 0.13 meV per atom in nine of ten, but about one magnetic run in fifty ended in another state."}, "notes": ["The moments are spins alone, and a site's is that within a sphere whose radius is about 0.4 of its atom's shortest bond. That holds only a third to three quarters of a 4d or 5d ion's spin.", "A label such as O1 counts that element's sites, in the structure's order.", "Without a U, r²SCAN can turn an insulating oxide or halide with moments into a metal.", "r²SCAN can give a metal moments that are too large, or that the real one lacks, and can choose the wrong order."], "caution": "Some of these results are doubtful; see the notes after them.", "values": {"magnetic_order": "ferromagnetic", "kind_of_order_is_decided_in_this_method": true, "net_moment_μB_per_formula_unit": 2.0, "magnetisation_T": 0.19, "site_moments_μB": {"Rh": 0.53, "O1": 0.06, "O2": 0.09}, "spin_polarisation_at_fermi_level_percent": -100, "whole_band_gap_of_the_insulating_spin_eV": 2.85, "list_of_orders": [{"order": "parallel spins", "energy_meV_per_magnetic_atom": 0}, {"order": "spins opposed in 1/4 of the Rh–Rh pairs at 3.52 Å and half at 6.09 Å", "energy_meV_per_magnetic_atom": 34}, {"order": "spins opposed in 1/3 of the Rh–Rh pairs at 3.52 Å and 2/3 at 6.09 Å", "energy_meV_per_magnetic_atom": 47}, {"order": "spins opposed in 2/3 of the Rh–Rh pairs at 3.52 Å and 1/3 at 6.09 Å", "energy_meV_per_magnetic_atom": 63}]}, "structure": {"origin_choice": 2, "cell": {"a": 9.948}, "sites": [["In", "16c", 0, 0, 0], ["Rh", "16d", 0.5, 0.5, 0.5], ["O", "8a", 0.125, 0.125, 0.125], ["O", "48f", 0.4125, 0.125, 0.125]], "relaxed_in": "r²SCAN", "starting_structure": "a calculated one from the Alexandria database"}, "ground_state": {"method": "r²SCAN", "program": "dft", "energy_above_hull_meV_per_atom": 41}, "notes_on_the_results": {"notes": ["By their coarse meshes of k-points, the list's energies can be several meV off.", "The polarisation is averaged over about 0.1 eV, and is negative since it favours the minority spin.", "This is the lowest state found from 14 collinear starts. The list's distances and energies, per Rh, are from rougher runs with fewer k-points, on the structure relaxed from parallel spins. With the two compared states relaxed and with the full k-points, the best other state lies 27 meV per Rh higher. The list leaves out further states, from +79 up.", "The Rh ions lie on a symmetry axis and, by a rough count from the net moment, may have their d level partly filled. Uniform strains that split it led to no clearly lower state, but no run started from a Jahn–Teller distortion that alternates from ion to ion. So r²SCAN could have missed a gap that needs such a distortion, or an order of the orbitals or charges.", "It is a half-metal, with its gap in the majority spin.", "The ground state leaves out spin–orbit coupling, which is strong on Rh, and can change or remove the moments, and with them the order and any gap."]}}